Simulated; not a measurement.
{"formula": "C12H12N2O2", "space_group": "P2_1/c", "property": "refractive index and optical absorption", "method": {"name": "r²SCAN+rVV10 by independent particles, moved to HSE06's gap, without excitons, local fields, phonons or spin–orbit coupling", "program": "dft", "known_error": "In our tests on three crystals of molecules or rare-gas atoms the refractive index was 6 to 9% too high, partly because their relaxed cells are denser than the measured ones."}, "notes": ["Local fields, which are strong in a molecule or a molecular ion, would lower the index most along its bonds, and can halve the birefringence, though they hardly changed a carbonate's.", "The onsets rest on HSE06's gap, which is too narrow in such crystals, and leave out excitons, which lower a real edge and so take back much of that error, or reverse it. In our two tests, that gap lay 0.3 and 0.4 eV above the measured edge of absorption.", "The remaining notes are on the crystal's structure and ground state.", "In a crystal of molecules, the gap in r²SCAN+rVV10 was typically 35 to 45% narrower than by G₀W₀ in our tests."], "values": {"refractive_index_at_long_wavelengths": 1.77, "electronic_permittivity": 3.13, "refractive_index_at_589_nm": 1.8, "refractive_index_at_589_nm_by_polarisation": {"along b": 1.66, "along a": 1.82, "along c": 1.93}, "birefringence_at_long_wavelengths": 0.244, "birefringence_at_589_nm": 0.27, "abbe_number": 30, "onset_of_direct_absorption_at_1_per_μm_eV": 4.84, "onset_above_band_gap_eV": 0.12, "onset_of_direct_absorption_at_10_per_μm_eV": 5.11, "direct_absorption_at_589_nm_per_μm": 0, "efficiency_of_an_ideal_solar_cell_0.5_μm_thick_by_direct_absorption_percent": 0.0}, "structure": {"cell": {"a": 5.344, "b": 7.572, "c": 11.681, "beta": 89.74}, "sites": [["C", "4e", 0.0268, 0.0264, 0.2275], ["C", "4e", 0.0928, 0.002, 0.341], ["C", "4e", 0.1381, 0.0062, 0.0161], ["C", "4e", 0.1852, 0.5339, 0.641], ["C", "4e", 0.3165, 0.5831, 0.8654], ["C", "4e", 0.4624, 0.6419, 0.7747], ["H", "4e", -0.0272, 0.0505, 0.4089], ["H", "4e", 0.1452, 0.5938, 0.2938], ["H", "4e", 0.2441, 0.5914, 0.4663], ["H", "4e", 0.3685, 0.1673, 0.9368], ["H", "4e", 0.3779, 0.606, 0.9524], ["H", "4e", 0.3632, 0.2109, 0.7097], ["O", "4e", 0.2274, 0.1792, 0.9923], ["N", "4e", 0.3995, 0.6181, 0.6649]], "relaxed_in": "r²SCAN+rVV10", "starting_structure": "a measured one from the Crystallography Open Database"}, "ground_state": {"method": "r²SCAN+rVV10", "program": "dft", "energy_above_hull_meV_per_atom": 209, "magnetic_order": "none"}, "notes_on_the_results": {"notes": ["Every transition is moved up by 1.14 eV, which makes the least direct gap 4.79 eV, as in HSE06. The band gap in HSE06 is 4.72 eV, and without phonons nothing is absorbed between the two.", "The transition across r²SCAN+rVV10's least direct gap, at Γ, is weak: its Kane energy 2|p|²/m is 0.12 eV, as a mean over polarisations. The first transition at that point whose mean Kane energy is 1 eV or more lies 0.81 eV higher.", "Some polarisation reaches 1 per μm at 4.81 eV, and at 5.18 eV all of them do, a spread of 0.37 eV. The first polarisation lies along b and the last at 25° from a, 90° apart.", "Up to 12 eV, the mean ε₂, smoothed by 0.1 eV, has peaks of 4.2 at 6.0 eV, 5.9 at 6.9 eV and 1.6 at 10.3 eV.", "The remaining notes are on the crystal's structure and ground state.", "Its volume ends 7% smaller and its cell's b ends 7% shorter than in the measured structure from which it began. The calculation leaves out thermal and zero-point expansion."]}, "run_times": {"this_property": ["HSE06 single point with band energies (56 atoms, 18 k-points, bands at 6 k-points): 17 s on 16 vCPUs (AMD EPYC).", "r²SCAN+rVV10 single point with independent-particle optics (56 atoms, 36 k-points, 18-point k-mesh for the optics, 206 bands, k·p interpolation between the k-points): 19 s on 16 vCPUs (AMD EPYC).", "r²SCAN+rVV10 single point with independent-particle optics (56 atoms, 36 k-points, 1 k-point for the optics, 81 empty bands): 22 s on 16 vCPUs (Intel Xeon).", "Together these used 15 vCPU-minutes."]}}